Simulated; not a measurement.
{"formula": "C5H15NO6P2", "space_group": "P-1", "property": "band gap", "method": {"name": "HSE06, without phonons or spin–orbit coupling, but for the values that name the coupling", "program": "dft", "known_error": "In our tests on crystals of molecules or rare-gas atoms, HSE06's gap was 2 to 4.6 eV narrower than our G₀W₀'s and 3.8 narrower than one measured band gap, though 0.3 above one edge of absorption."}, "notes": ["Coordinates of k are in the reciprocal axes of the conventional cell."], "structure": {"cell": {"a": 7.379, "b": 7.557, "c": 10.25, "alpha": 83.06, "beta": 76.82, "gamma": 61}, "sites": [["C", "2i", 0.0869, 0.4959, 0.2866], ["C", "2i", 0.277, 0.2956, 0.0717], ["C", "2i", 0.2794, 0.0592, 0.3393], ["C", "2i", 0.2963, 0.3517, 0.203], ["C", "2i", 0.368, 0.9728, 0.7797], ["H", "2i", -0.0311, 0.4444, 0.3001], ["H", "2i", 0.029, 0.6414, 0.234], ["H", "2i", 0.1062, 0.5206, 0.3842], ["H", "2i", 0.1578, 0.8301, 0.0456], ["H", "2i", 0.1626, 0.1447, 0.4253], ["H", "2i", 0.1853, 0.2142, 0.0866], ["H", "2i", 0.1965, 0.4354, 0.0167], ["H", "2i", 0.2355, 0.741, 0.5759], ["H", "2i", 0.1961, 0.0608, 0.2634], ["H", "2i", 0.2983, 0.0904, 0.7063], ["H", "2i", 0.3686, 0.0455, 0.865], ["H", "2i", 0.399, 0.4219, 0.1818], ["H", "2i", 0.4033, 0.4697, 0.7356], ["H", "2i", 0.4314, 0.208, 0.0086], ["H", "2i", 0.4232, 0.2148, 0.3742], ["P", "2i", 0.1965, 0.855, 0.8285], ["P", "2i", 0.4159, 0.7975, 0.3938], ["O", "2i", 0.0247, 0.9739, 0.1592], ["O", "2i", 0.2427, 0.7385, 0.9642], ["O", "2i", 0.2623, 0.6984, 0.7235], ["O", "2i", 0.2318, 0.7592, 0.4766], ["O", "2i", 0.418, 0.2448, 0.5296], ["O", "2i", 0.5017, 0.3185, 0.7404], ["N", "2i", 0.4105, 0.1641, 0.2869]], "relaxed_in": "r²SCAN+rVV10", "starting_structure": "a measured one from the Crystallography Open Database"}, "values": {"band_gap_eV": 7.97, "gap_type": "indirect", "valence_top_at": "zone-boundary point k = (0.5, 0, 0.5)", "conduction_bottom_at": "Γ", "least_direct_gap_eV": 8.04, "least_direct_gap_at": "Γ", "band_gap_with_spin_orbit_eV": 7.97}, "ground_state": {"method": "r²SCAN+rVV10", "program": "dft", "energy_above_hull_meV_per_atom": 87, "band_gap_eV": 6.72, "magnetic_order": "none"}, "notes_on_the_results": {"notes": ["Spin–orbit coupling doesn't change the gap in r²SCAN on this structure, and so is taken not to change HSE06's.", "The remaining notes are on the crystal's structure and ground state.", "Its volume ends 6% smaller than in the measured structure from which it began. The calculation leaves out thermal and zero-point expansion."]}, "run_times": {"this_property": ["HSE06 single point with band energies (58 atoms, 18 k-points, bands at 6 k-points): 30 s on 16 vCPUs (AMD EPYC).", "r²SCAN single point, 2 runs (58 atoms): 7 s (18 k-points) and 20 s (90 k-points) on 16 vCPUs (AMD EPYC).", "r²SCAN single point with band energies, 2 runs (58 atoms, 18 k-points): 9 s (bands at 14 k-points) and 21 s (bands at 87 k-points) on 16 vCPUs (AMD EPYC).", "r²SCAN+SOC single point with band energies (58 atoms, 18 k-points, with a search for the band edges over many further k-points): 23 s on 16 vCPUs (AMD EPYC).", "Together these used 29 vCPU-minutes.", "Of these, the runs added for a study of the band edges with spin–orbit coupling (methods run: r²SCAN, r²SCAN+SOC) used 21 vCPU-minutes.", "A calculation may also rest on runs that weren't added for it."]}}